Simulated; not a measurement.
{"formula": "Li3Nd3W2O12", "space_group": "Ia-3d", "property": "phonon spectrum", "method": {"name": "harmonic phonons by finite displacements in r²SCAN", "program": "Our DFT code for the forces and phonopy 4.13 for the interpolation, with our own scripts for the force constants and sums", "known_error": "In our tests of r²SCAN on insulators without moments, the highest optical frequency at Γ, without any longitudinal shift, was typically 1.3% from the measured one (91 crystals) and the entropy at 298 K 1.2% (62), with nine in ten within about 6 and 4%, but one soft polar mode was 30% too low."}, "notes": ["The force constants are from frozen waves at 2 distinct wavevectors, on a superlattice that is at least 12 Å across.", "The LO–TO splitting is from Born charges and ε∞ found by perturbation theory in our DFT code with r²SCAN.", "The sums over the modes are given whether or not the crystal survives to each temperature, and leave out anharmonicity and thermal expansion.", "The sums also lack the part of the 4f electrons that are held in the core.", "An instability between the calculated wavevectors could be missed, as could a weak one to a uniform strain.", "The Debye temperature is that of a Debye spectrum with the same mean frequency, and can lie far from the usual one, which rests on the sound waves.", "The dispersion's lines are in the reciprocal axes of the conventional cell, and run from Γ up to the wave that doubles the primitive cell. A point with * is interpolated, which is least sure for the lowest branches, and can make a real mode imaginary. At ζ = 0 the longitudinal modes have their shift for that direction. Only the lowest and the highest modes are listed, and … stands for the rest.", "Our tests of these vibrations against measurement had no crystal with a partly filled 4f shell in the core.", "The values leave out spin–orbit coupling.", "The remaining notes are on the crystal's structure and ground state.", "Nd is calculated as trivalent, with its 4f electrons held in the core, so their moment and levels are left out. Its PAW file is pslibrary's, regenerated with an added f projector that was set by agreement with VASP.", "The gap in r²SCAN is usually too narrow, but the 4f levels that are left out, above all Pr's and Tb's, can really lie inside a wide gap, and make the real one narrower still.", "The ground state's values with spin–orbit coupling are our DFT code's without it, plus the changes that VASP finds in r²SCAN, since our DFT code can't add it with our PAW files that hold 4f electrons in the core."], "values": {"has_imaginary_modes": false, "highest_frequency_cm-1": 811, "optical_frequencies_at_gamma_cm-1": [54, 54, 54, 61, 61, 61, 83, 89, 89, 89, 92, 92, 92, 95, 95, 110, 110, 110, 114, 114, 114, 116, 116, 116, 123, 123, 123, 124, 124, 124, 125, 125, 127, 127, 127, 146, 146, 146, 148, 148, 148, 156, 156, 156, 156, 156, 170, 174, 179, 179, 179, 184, 184, 184, 195, 195, 195, 217, 217, 217, 221, 221, 221, 250, 250, 250, 252, 252, 252, 259, 259, 259, 259, 259, 263, 263, 263, 267, 267, 267, 274, 275, 275, 275, 280, 280, 280, 282, 282, 282, 284, 284, 290, 290, 290, 291, 292, 292, 297, 308, 308, 308, 308, 308, 308, 316, 347, 356, 356, 360, 360, 360, 375, 375, 375, 391, 391, 392, 392, 392, 401, 401, 401, 407, 407, 407, 410, 410, 410, 412, 412, 412, 414, 414, 414, 421, 421, 421, 422, 433, 433, 434, 434, 434, 435, 435, 435, 444, 448, 448, 448, 456, 456, 456, 459, 459, 459, 465, 465, 465, 481, 481, 490, 490, 490, 491, 491, 491, 506, 506, 510, 510, 510, 518, 518, 518, 524, 527, 527, 527, 550, 550, 550, 554, 555, 555, 555, 556, 556, 568, 568, 568, 568, 570, 570, 570, 584, 584, 584, 585, 585, 585, 588, 588, 588, 603, 603, 603, 614, 619, 619, 622, 622, 622, 633, 633, 633, 649, 653, 653, 653, 660, 660, 670, 670, 699, 699, 699, 710, 800, 802, 802, 802, 809, 811, 811, 811], "frequencies_at_zone_boundary_cm-1": {"H": [59, 59, 59, 59, 65, 65, 65, 65, 65, 65, 73, 73, 95, 95, 95, 95, 95, 95, 108, 108, 108, 108, 108, 108, 112, 112, 112, 112, 131, 131, 131, 131, 131, 131, 135, 135, 135, 135, 135, 135, 137, 137, 137, 137, 157, 157, 157, 157, 157, 157, 170, 170, 189, 189, 191, 191, 191, 191, 191, 191, 219, 219, 231, 231, 231, 231, 245, 245, 245, 245, 245, 245, 253, 253, 253, 253, 253, 253, 260, 260, 278, 278, 278, 278, 278, 278, 290, 290, 290, 290, 294, 294, 294, 294, 294, 294, 304, 304, 306, 306, 306, 306, 306, 306, 330, 330, 330, 330, 330, 330, 353, 353, 353, 353, 353, 353, 372, 372, 372, 372, 402, 402, 402, 402, 402, 402, 403, 403, 403, 403, 403, 403, 408, 408, 408, 408, 408, 408, 423, 423, 423, 423, 423, 423, 439, 439, 439, 439, 444, 444, 444, 444, 444, 444, 461, 461, 476, 476, 476, 476, 480, 480, 480, 480, 480, 480, 489, 489, 489, 489, 489, 489, 500, 500, 515, 515, 515, 515, 515, 515, 538, 538, 538, 538, 549, 549, 549, 549, 549, 549, 559, 559, 559, 559, 559, 559, 582, 582, 582, 582, 582, 582, 599, 599, 599, 599, 599, 599, 603, 603, 603, 603, 617, 617, 634, 634, 634, 634, 634, 634, 655, 655, 655, 655, 655, 655, 701, 701, 701, 701, 701, 701, 806, 806, 806, 806, 806, 806, 807, 807]}, "dispersion_cm-1": {"(ζ, 0, 0)": {"ζ = 0": [0, 0, 0, 54, 54, 55, 61, 61, 61, 83, 89, 89, 91, 92, 92, 92, 95, 95, 110, 110, 110, 114, 114, 114, 116, 116, 116, 123, 123, 123, 124, 124, 124, "…", 731, 800, 802, 802, 802, 809, 811, 811, 811], "ζ = 1/2*": [40, 40, 59, 59, 59, 67, 72, 72, 74, 76, 79, 79, 83, 89, 89, 89, 93, 97, 103, 107, 107, 108, "…", 803, 803, 805, 808, 808, 810, 810], "ζ = 1": [59, 59, 59, 59, 65, 65, 65, 65, 65, 65, 73, 73, 95, 95, 95, 95, 95, 95, 108, 108, 108, 108, 108, 108, 112, 112, 112, 112, 131, 131, 131, 131, 131, 131, 135, 135, 135, 135, 135, 135, 137, 137, 137, 137, 157, 157, 157, 157, 157, 157, 170, 170, 189, 189, 191, 191, 191, 191, 191, 191, 219, 219, 231, 231, 231, 231, "…", 634, 634, 634, 634, 634, 634, 655, 655, 655, 655, 655, 655, 701, 701, 701, 701, 701, 701, 806, 806, 806, 806, 806, 806, 807, 807]}, "(ζ, ζ, 0)": {"ζ = 0": [0, 0, 0, 54, 54, 55, 61, 61, 61, 83, 89, 89, 91, 92, 92, 92, 95, 95, 110, 110, 110, 114, 114, 114, 116, 116, 116, 123, 123, 123, 124, 124, 124, "…", 731, 800, 802, 802, 802, 809, 811, 811, 811], "ζ = 1/4*": [29, 31, 53, 57, 60, 61, 64, 64, 68, 82, 86, 87, 87, 89, 90, "…", 803, 808, 809, 810, 810], "ζ = 1/2*": [51, 51, 58, 58, 68, 68, 75, 75, 79, 79, 82, 82, 86, 86, 90, 90, 93, 93, 102, 102, 104, 104, 109, 109, 110, 110, 119, 119, 121, 121, "…", 714, 714, 804, 804, 804, 804, 808, 808, 809, 809]}, "(ζ, ζ, ζ)": {"ζ = 0": [0, 0, 0, 54, 54, 55, 61, 61, 61, 83, 89, 89, 91, 92, 92, 92, 95, 95, 110, 110, 110, 114, 114, 114, 116, 116, 116, 123, 123, 123, 124, 124, 124, "…", 731, 800, 802, 802, 802, 809, 811, 811, 811], "ζ = 1/2*": [66, 66, 66, 66, 71, 71, 71, 71, 83, 83, 83, 83, 84, 84, 84, 84, 91, 91, 91, 91, 113, 113, 113, 113, 114, 114, 114, 114, 122, 122, 122, 122, 124, 124, 124, 124, 139, 139, 139, 139, 141, 141, 141, 141, 151, 151, 151, 151, 173, 173, 173, 173, 190, 190, 190, 190, 195, 195, 195, 195, "…", 664, 664, 664, 664, 671, 671, 671, 671, 703, 703, 703, 703, 805, 805, 805, 805, 808, 808, 808, 808], "ζ = 1": [59, 59, 59, 59, 65, 65, 65, 65, 65, 65, 73, 73, 95, 95, 95, 95, 95, 95, 108, 108, 108, 108, 108, 108, 112, 112, 112, 112, 131, 131, 131, 131, 131, 131, 135, 135, 135, 135, 135, 135, 137, 137, 137, 137, 157, 157, 157, 157, 157, 157, 170, 170, 189, 189, 191, 191, 191, 191, 191, 191, 219, 219, 231, 231, 231, 231, "…", 634, 634, 634, 634, 634, 634, 655, 655, 655, 655, 655, 655, 701, 701, 701, 701, 701, 701, 806, 806, 806, 806, 806, 806, 807, 807]}}, "density_of_states": {"bin_width_cm-1": 50, "percent_of_modes": [0, 7, 11, 6, 5, 11, 5, 5, 12, 8, 6, 8, 6, 4, 1, 0, 3]}, "mean_frequency_cm-1": 374, "mean_frequency_by_element_cm-1": {"Li": 462, "Nd": 139, "W": 182, "O": 442}, "debye_temperature_of_the_mean_frequency_K": 717, "widest_gap_cm-1": 69, "branch_groups": [{"branches": 60, "range_cm-1": [0, 200], "kinetic_energy_percent": {"Nd": 56, "W": 31, "O": 12}}, {"branches": 172, "range_cm-1": [217, 731], "kinetic_energy_percent": {"O": 75, "Li": 20}}, {"branches": 8, "range_cm-1": [800, 811], "kinetic_energy_percent": {"O": 96}}], "zero_point_energy_meV_per_atom": 69.5, "vibrational_free_energy_meV_per_atom": {"50 K": 69, "100 K": 68, "200 K": 59, "298 K": 44, "600 K": -39, "1000 K": -204}, "vibrational_entropy_J_per_K_mol_atoms": {"50 K": 1.3, "100 K": 4.5, "200 K": 11.9, "298 K": 18.5, "600 K": 33.3, "1000 K": 45.4}, "isochoric_heat_capacity_J_per_K_mol_atoms": {"50 K": 2.8, "100 K": 7.1, "200 K": 14.4, "298 K": 18.7, "600 K": 23.0, "1000 K": 24.2}, "isochoric_specific_heat_at_298_K_J_per_g_K": 0.368, "mean_on_site_force_constant_N_per_m": {"Li": 92, "Nd": 210, "W": 587, "O": 213}, "rms_displacement_along_one_axis_at_298_K_Å": {"Li": 0.096, "Nd": 0.068, "W": 0.062, "O": 0.077}, "rms_displacement_along_one_axis_at_0_K_Å": {"Li": 0.076, "Nd": 0.032, "W": 0.028, "O": 0.054}}, "structure": {"cell": {"a": 12.488}, "sites": [["Li", "24d", 0.375, 0, 0.25], ["Nd", "24c", 0.125, 0, 0.25], ["W", "16a", 0, 0, 0], ["O", "96h", 0.0289, 0.0513, 0.6427]], "relaxed_in": "r²SCAN", "starting_structure": "a calculated one from the Materials Project"}, "ground_state": {"method": "r²SCAN", "program": "our DFT code", "energy_above_hull_meV_per_atom": 0, "magnetic_order_without_4f_moments": "none"}, "notes_on_the_results": {"notes": ["The optical frequencies at Γ are without the shift of the longitudinal modes, which takes none above the highest.", "The zone's boundary is listed only where a wave doubles the cell. The softest mode there has 53% of its kinetic energy on W and 36% on Nd. W moves furthest."]}, "run_times": {"this_property": ["Our DFT code, r²SCAN single point (80 atoms, 16 k-points): 95 s on 4 vCPUs (Intel Xeon).", "Our DFT code, r²SCAN single point, 18 runs: from 30 s (80 atoms, 16 k-points) to 2.9 min (160 atoms, 2×2×2 k-mesh) on 16 vCPUs (Intel Xeon), summing to 22 min.", "Our DFT code, r²SCAN DFPT permittivity and Born charges with their ground state (80 atoms, 3×3×3 k-mesh): 5.8 min on 16 vCPUs (Intel Xeon).", "phonopy, phonon spectrum and thermal properties from given force constants (80 atoms): 14 s on 4 vCPUs (AMD EPYC).", "phonopy, phonon density of states from given force constants (80 atoms): 4 s on 4 vCPUs (AMD EPYC).", "phonopy, phonon dispersion from given force constants (80 atoms): 4 s on 4 vCPUs (AMD EPYC).", "Together these used 7.6 vCPU-hours."]}}